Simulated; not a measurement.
{"formula": "AgGa8Al6", "space_group": "P-3", "property": "electric field gradients and quadrupole couplings", "method": {"name": "r²SCAN", "program": "dft", "known_error": "In our tests on 74 crystals, 83 quadrupole couplings of various elements lay typically 10% from the measured ones, and within 25% four times in five, though small ones can be far off."}, "notes": ["The gradients are for atoms at rest. Vzz is the tensor's principal value of largest size. A coupling is the size of eQVzz/h, for the isotope's tabulated quadrupole moment Q (Stone, IAEA, INDC(NDS)-0833, 2021). A site's number counts its element's sites in the structure's order."], "caution": "Some of these results are doubtful; see the notes after them.", "structure": {"cell": {"a": 7.071, "c": 6.268}, "sites": [["Ag", "1a", 0, 0, 0], ["Ga", "2d", "1/3", "2/3", 0.1098], ["Ga", "6g", 0.0247, 0.3441, 0.394], ["Al", "6g", 0.0527, 0.3708, 0.8321]], "relaxed_in": "r²SCAN", "starting_structure": "a calculated one from the Alexandria database"}, "values": {"sites": {"Ag": {"Vzz_1e21_V_per_m2": 4.87, "asymmetry": 0.0}, "Ga1": {"Vzz_1e21_V_per_m2": 3.52, "asymmetry": 0.0, "isotope": "69Ga", "quadrupole_coupling_size_MHz": 14.6, "highest_NQR_line_MHz": 7.28}, "Ga2": {"Vzz_1e21_V_per_m2": -3.22, "asymmetry": 0.29, "isotope": "69Ga", "quadrupole_coupling_size_MHz": 13.3, "highest_NQR_line_MHz": 6.74}, "Al": {"Vzz_1e21_V_per_m2": -1.07, "asymmetry": 0.11, "Vzz_axis": "at 38° to its shortest bond (to Ga)", "isotope": "27Al", "quadrupole_coupling_size_MHz": 3.78, "highest_NQR_line_MHz": 1.13}}}, "ground_state": {"method": "r²SCAN", "program": "dft", "energy_above_hull_meV_per_atom": 122, "magnetic_order": "none"}, "notes_on_the_results": {"notes": ["At Al, a coarser mesh of k-points changes the gradient by 6%.", "Among the atoms of Al, Vzz lies along 3 different directions.", "By Löwdin's projections, Al's p orbital along the axis of Vzz holds 0.71 electrons, and the two across it 0.62 each on average. These counts move charge from anions to cations, so they compare only between sites with like neighbours, and to about 0.03 electron. In our tests an imbalance of under 0.2 electron followed the gradient poorly.", "At Ag, Ga1 and Ga2, a coarser mesh of k-points may change the gradient by up to a quarter, or by 0.04 × 10²¹ V/m² where it is small."]}, "run_times": {"this_property": ["r²SCAN single point with electric field gradients, 2 runs (15 atoms): 12 s (392 k-points) and 31 s (810 k-points) on 16 vCPUs (Intel Xeon).", "r²SCAN single point (15 atoms, 392 k-points): 13 s on 16 vCPUs (AMD EPYC).", "Together these used 15 vCPU-minutes."]}}